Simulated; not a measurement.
{"formula": "NiPt5Zn6", "space_group": "P2/m", "property": "relaxed structure and formation energy", "method": {"name": "r²SCAN", "program": "our DFT code", "known_error": "On alloys and other crystals with few anions or none in our tests, it missed measured formation enthalpies by 0.05 eV per atom and volumes by 1.5% on average. Its competing phases and elements may have used any of our builds. Put on one zero, their energies agreed within 0.13 meV per atom in nine of ten, but about one magnetic run in fifty ended in another state."}, "notes": ["A learned potential took the relaxation's first steps, and DFT finished it. No distortion of lower symmetry was looked for, except any that an order of spins or orbitals brings, so the crystal may be unstable against one.", "The values with spin–orbit coupling rest on a further run, with no atom moved. All the others leave it out. In our tests on six compounds, our DFT code and VASP differed by 0.01 eV per atom on average in the coupling's effect on the formation energy.", "The hull is built from a list of measured and predicted phases of these elements, in the same method. Most of those were relaxed by a learned potential and then loosely by DFT, which in a few left the potential's cell as it was.", "In our tests the cohesive energies of 22 transition metals missed by 0.4 eV per atom on average, and a compound carries its elements' errors in proportion.", "The states at the Fermi level are averaged over about 0.1 eV.", "A label such as Pt1 counts that element's sites, in the structure's order.", "The formation energy is relative to ferromagnetic fcc Ni, fcc Pt and hcp Zn.", "Our list of phases has no other structure of this formula, so none was compared."], "values": {"formation_energy_eV_per_atom": -0.565, "energy_above_hull_meV_per_atom": 8, "cohesive_energy_eV_per_atom": 4.06, "band_gap_eV": 0.0, "states_at_fermi_level_per_eV_per_atom": 0.23, "unenhanced_sommerfeld_coefficient_mJ_per_K2_per_mol_of_atoms": 0.54, "density_g_per_cm3": 14.32, "volume_Å3_per_atom": 13.78, "magnetic_order": "none", "formation_energy_with_spin_orbit_eV_per_atom": -0.538, "band_gap_with_spin_orbit_eV": 0.0, "states_at_fermi_level_with_spin_orbit_per_eV_per_atom": 0.23, "dimensions_of_bonding": 3, "is_polar": false, "nearest_neighbours_Å": {"Ni–Zn": 2.6, "Pt–Zn": 2.6}, "neighbours": {"Ni": "8 Zn (4 at 2.60 and 4 at 2.62 Å) and 4 Pt (2 at 2.77 and 2 at 2.83 Å) [cuboctahedron]", "Pt1": "8 Zn (4 at 2.63 and 4 at 2.66 Å), 2 Pt at 2.82 Å and 2 Ni at 2.83 Å [cuboctahedron]", "Pt2": "8 Zn at 2.60 to 2.68 Å, 1 Ni at 2.77 Å and 3 Pt (2 at 2.83 and 1 at 2.94 Å) [cuboctahedron]", "Pt3": "8 Zn (2 at 2.65, 2 at 2.66 and 4 at 2.67 Å) and 4 Pt (1 at 2.82, 2 at 2.83 and 1 at 2.85 Å) [cuboctahedron]", "Zn1": "6 Pt (2 at 2.60, 2 at 2.66 and 2 at 2.67 Å), 2 Ni at 2.62 Å and 4 Zn (1 at 2.77, 2 at 2.78 and 1 at 2.89 Å) [cuboctahedron]", "Zn2": "1 Ni at 2.60 Å, 7 Pt at 2.61 to 2.68 Å and 4 Zn (2 at 2.78, 1 at 2.88 and 1 at 2.92 Å) [cuboctahedron]"}, "lowest_mixture_of_other_formulas": [{"formula": "PtZn", "space_group": "P4/mmm", "share_of_atoms": 0.667, "formation_energy_eV_per_atom": -0.632, "structure_is_from": "the Materials Project"}, {"formula": "NiPtZn2", "space_group": "I4/mmm", "share_of_atoms": 0.333, "formation_energy_eV_per_atom": -0.454, "structure_is_from": "OQMD"}], "energy_above_that_mixture_meV_per_atom": 8}, "structure": {"cell": {"a": 4.456, "b": 5.663, "c": 6.619, "beta": 98.04}, "sites": [["Ni", "1a", 0, 0, 0], ["Pt", "1b", 0, 0.5, 0], ["Pt", "2m", 0.3231, 0, 0.6719], ["Pt", "2n", 0.327, 0.5, 0.6653], ["Zn", "2j", 0.5, 0.2446, 0], ["Zn", "4o", 0.1722, 0.2459, 0.3276]], "relaxed_in": "r²SCAN", "before_relaxation": {"source": "a calculated one from the Alexandria database", "space_group": "P2/m", "cell": {"a": 4.517, "b": 5.722, "c": 6.699, "beta": 97.91}, "sites": [["Ni", "1a", 0, 0, 0], ["Pt", "1b", 0, 0.5, 0], ["Pt", "2m", 0.3234, 0, 0.6714], ["Pt", "2n", 0.3274, 0.5, 0.6654], ["Zn", "2j", 0.5, 0.2449, 0], ["Zn", "4o", 0.1718, 0.2463, 0.3278]]}}, "notes_on_the_results": {"notes": ["The relaxed crystal is itself among the listed phases, one from Alexandria.", "No lower state came from starting with parallel or opposed spins."]}, "run_times": {"relaxation_and_ground_state": ["The learned potential PET-OMat, first guess at the structure, which DFT may not use (12 atoms): 8 s on 4 vCPUs (AMD EPYC).", "Our DFT code, r²SCAN single point, 3 runs (12 atoms): from 17 s (192 k-points, light settings) to 22 s (60 k-points, spin-polarised) on 4 vCPUs (AMD EPYC), summing to 56 s.", "Our DFT code, r²SCAN single point, 8 runs: from 10 s (12 atoms, 192 k-points, spin-polarised, light settings) to 28 s (24 atoms, 96 k-points, spin-polarised, light settings) on 16 vCPUs (AMD EPYC), summing to 2.5 min.", "Our DFT code, r²SCAN relaxation, 2 runs (12 atoms): 15 s (250 k-points, 5 steps) and 23 s (528 k-points, 4 steps) on 16 vCPUs (AMD EPYC).", "Our DFT code, r²SCAN single point with band energies (12 atoms, 270 k-points, bands at 384 k-points): 22 s on 16 vCPUs (Intel Xeon).", "Our DFT code, r²SCAN single point with density of states (12 atoms, 126 k-points, 1,008-point k-mesh for the density of states): 12 s on 16 vCPUs (AMD EPYC).", "Our DFT code, r²SCAN+SOC single point with density of states (12 atoms, 126 k-points, 1,008-point k-mesh for the density of states): 59 s on 16 vCPUs (AMD EPYC).", "Together these used 79 vCPU-minutes."]}}